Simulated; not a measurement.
{"formula": "Li4CrTi3S8", "space_group": "Cm", "property": "relaxed structure and formation energy", "method": {"name": "r²SCAN", "program": "dft", "known_error": "On compounds other than oxides and halides in our tests, it missed measured formation enthalpies by 0.06 eV per atom and volumes by 1.6% on average. Its competing phases and elements may have used any of our builds. Put on one zero, their energies agreed within 0.13 meV per atom in nine of ten, but about one magnetic run in fifty ended in another state."}, "notes": ["A learned potential took the relaxation's first steps, and DFT finished it. No distortion of lower symmetry was looked for, except any that an order of spins or orbitals brings, so the crystal may be unstable against one.", "The hull is built from a list of measured and predicted phases of these elements, in the same method. Most of those were relaxed by a learned potential and then loosely by DFT, which in a few left the potential's cell as it was.", "In our tests the cohesive energies of 22 transition metals missed by 0.4 eV per atom on average, and a compound carries its elements' errors in proportion.", "A label such as Li1 counts that element's sites, in the structure's order.", "The formation energy is relative to bcc Li, antiferromagnetic bcc Cr, ω-Ti (lower in r²SCAN than its usual form) and orthorhombic S₈.", "Our list of phases has no other structure of this formula, so none was compared.", "r²SCAN can choose the wrong magnetic order, or give one to a crystal that really has none."], "caution": "Some of these results are doubtful; see the notes after them.", "values": {"formation_energy_eV_per_atom": -1.531, "energy_above_hull_meV_per_atom": 18, "cohesive_energy_eV_per_atom": 4.5, "band_gap_eV": 0.18, "density_g_per_cm3": 3.08, "volume_Å3_per_atom": 16.15, "magnetic_order": "antiferromagnetic", "kind_of_order_is_decided_in_this_method": true, "net_moment_μB_per_formula_unit": 0.0, "dimensions_of_bonding": 3, "is_polar": true, "nearest_neighbours_Å": {"Cr–S": 2.41, "Ti–S": 2.42, "Li–S": 2.52}, "neighbours": {"Li1 and Li3": "6 S at 2.52 to 2.64 Å [LiS₆ octahedron, angles 83 to 101°]", "Li2": "6 S (3 at 2.59 and 3 at 2.66 Å) [LiS₆ octahedron, angles 84 to 95°]", "Cr": "6 S at 2.41 to 2.46 Å [CrS₆ octahedron]", "Ti1 and Ti2": "6 S at 2.42 to 2.56 Å and 2 Ti at 3.21 to 3.24 Å [TiS₆ octahedron, angles 83 to 97°]", "S1, S4, S5 and S6": "1 Cr at 2.41 to 2.46 Å, 2 Ti at 2.44 to 2.53 Å and 3 Li at 2.57 to 2.66 Å", "S2": "3 Li (1 at 2.52 and 2 at 2.53 Å) and 3 Ti (1 at 2.55 and 2 at 2.56 Å)", "S3": "3 Ti (2 at 2.42 and 1 at 2.43 Å) and 3 Li at 2.64 Å"}, "shortest_distances_of_other_pairs_Å": {"Li–Li": 3.25, "Cr–Ti": 3.5, "Li–Cr": 3.6, "Li–Ti": 3.63}, "lowest_mixture_of_other_formulas": [{"formula": "LiTiS2", "space_group": "P-3m1", "share_of_atoms": 0.75, "formation_energy_eV_per_atom": -1.633, "structure_is_from": "the Materials Project"}, {"formula": "LiCrS2", "space_group": "P-3m1", "share_of_atoms": 0.25, "formation_energy_eV_per_atom": -1.299, "structure_is_from": "the Materials Project"}], "energy_above_that_mixture_meV_per_atom": 18}, "structure": {"cell": {"a": 12.137, "b": 7.008, "c": 7.302, "beta": 123.7}, "sites": [["Li", "2a", 0, 0, 0], ["Li", "2a", 0.4832, 0, 0.979], ["Li", "4b", 0.2336, 0.2322, 0.0003], ["Cr", "2a", 0.9883, 0, 0.4933], ["Ti", "2a", 0.499, 0, 0.4952], ["Ti", "4b", 0.2309, 0.271, 0.4956], ["S", "2a", 0.2272, 0, 0.7205], ["S", "2a", 0.2471, 0, 0.2767], ["S", "2a", 0.7384, 0, 0.7508], ["S", "2a", 0.745, 0, 0.2574], ["S", "4b", 0.4812, 0.2559, 0.7209], ["S", "4b", 0.4903, 0.2535, 0.2573]], "relaxed_in": "r²SCAN", "before_relaxation": {"source": "a calculated one, made by putting other elements into a structure from the Materials Project or the Crystallography Open Database and relaxing it with the learned potential PET-OMat", "space_group": "R-3m", "cell": {"a": 6.981, "c": 18.246}, "sites": [["Li", "3a", 0, 0, 0], ["Li", "9e", 0.5, 0, 0], ["Cr", "3b", 0, 0, 0.5], ["Ti", "9d", 0.5, 0, 0.5], ["S", "6c", 0, 0, 0.2457], ["S", "18h", 0.1638, 0.8362, 0.5777]]}}, "notes_on_the_results": {"notes": ["The crystal's structure is within 0.1 Å of space group R3m.", "The crystal's relaxation began in space group R-3m with 16 atoms in the primitive cell, and didn't keep that symmetry.", "Through their 6 S, Li1 and Li3 each share edges with 6 Li, 2 Cr and 4 Ti, and corners with 6 Ti. Through its 6 S, Li2 shares edges with 6 Li and 6 Ti, and corners with 6 Cr. Through its 6 S, Cr shares edges with 6 Li and 6 Ti, and corners with 6 Li. Through its 6 S, each Ti shares edges with 6 Li, 2 Cr and 4 Ti, and corners with 6 Li.", "Against the structure on which the magnetic orders were first compared, the lowest one's relaxation strains the crystal by up to 1.0% and shifts atoms by up to 0.17 Å.", "Whether the band gap is direct is left open, since the calculated cell, of 32 atoms, is nearly 8 copies of a smaller one, whose bands it folds together.", "Calculated moments can open a gap as narrow as this crystal's in one that is really a metal, as r²SCAN's do in TaSe₂, though a real gap may also be wider."]}, "run_times": {"relaxation_and_ground_state": ["The learned potential PET-OMat, first guess at the structure, which DFT may not use (16 atoms): 8 s on 4 vCPUs (AMD EPYC).", "r²SCAN single point, 8 runs (16 atoms): from 17 s (5×5×5 k-mesh, light settings) to 36 s (4×4×4 k-mesh, spin-polarised, light settings) on 4 vCPUs (Intel Xeon), summing to 3.7 min.", "r²SCAN single point, 12 runs (spin-polarised): from 6 s (32 atoms, 64 k-points, light settings) to 66 s (32 atoms, 72 k-points) on 16 vCPUs, summing to 6.0 min.", "r²SCAN relaxation, 5 runs (spin-polarised): from 9 s (16 atoms, 196 k-points, 6 steps) to 2.1 min (32 atoms, 72 k-points, 6 steps) on 16 vCPUs, summing to 5.4 min.", "r²SCAN single point with band energies, 3 runs (32 atoms, 72 k-points, spin-polarised): from 27 s (bands at 10 k-points) to 2.5 min (bands at 96 k-points) on 16 vCPUs, summing to 3.6 min.", "Together these used 4.2 vCPU-hours."]}}